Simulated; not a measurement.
{"property": "hyperfine couplings of a paramagnetic defect, as ESR and ENDOR would see them", "host": "α-Al₂O₃", "formula": "Al2O3", "defect": "an interstitial Co", "symbol": "Co_i", "charge": 2, "spin_S": "3/2", "method": "Every coupling is calculated by DFT, and not measured, in the plane-wave PAW program VASP 6.6.1 (a patched build), with the tensors as in Szász, Hornos, Marsman and Gali (Phys. Rev. B 88, 075202). Each is under its method's name: the screened hybrid HSE06; DD-PBE0, an unscreened hybrid with a share of 1/ε∞ = 0.322 of exact exchange (with ε∞ from r²SCAN in our DFT code); the meta-GGA r²SCAN; or the GGA PBEsol. With less exact exchange a trapped carrier tends to spread further. The cell has 190 sites, on r²SCAN's lattice from our DFT code, with the Γ point alone, a cutoff of 400 eV and the PAW files Al_GW, Co_pv and O. The starting structure and the spin came from an earlier search over sites, shapes and spins, in r²SCAN and HSE06 in our DFT code. HSE06 relaxed it at that spin, aiming at forces under 0.05 eV/Å. Each method was then made self-consistent at that one structure and spin, from HSE06's orbitals. The contact term includes VASP's perturbative term for the core's polarisation at Co and O, which VASP finds with a GGA's potential in every method. It leaves out the frozen core's polarisation at Al. No zero-field splitting is given, since this method can't give one for spins on heavier atoms or on separate anions. The calculation is scalar-relativistic, with no spin–orbit coupling, and so has no g shift and no orbital term. It has no vibrations either. Nuclear spins, moments and abundances are from EasySpin's table, after Stone (IAEA INDC(NDS)-0658 and 0650).", "lab_check": "For transition-metal guests' own nuclei, the method missed its check against 28 measured couplings: HSE06's median error in a coupling's size was 39%, with 8 within 30%. DD-PBE0's was 39%, r²SCAN's 51% and PBEsol's 48%. Even the 16 d³ and d⁵ ions of V to Fe, which have little orbital moment, were all too small in size in HSE06, by 30 to 57%. The 5 d⁷ and d⁸ ions of Co, Ni and Cu, whose orbital term is left out, were all too large, by 15 to 216%. For nuclei other than transition-metal guests' own, the method passed its check against 73 measured couplings of 45 centres: HSE06's median error in a coupling's size was 7%, with 65 within 30%. DD-PBE0's was 7%, r²SCAN's 10% and PBEsol's 19%. HSE06's median error in 16 measured quadrupole couplings' sizes was 8%, and 58 of 71 centres had the point group of their source's model. Signs weren't checked, and many of the measured values were read from abstracts or from others' tables. Another 8 measured centres have no finished calculation.", "known_error": "In tests in HSE06 on a few centres, the largest coupling of the atom with the most spin changed by up to 7% in a cell twice as large (5 centres, in SiC, AlN, Si₃N₄ and HfO₂), by up to 3% with a higher cutoff and finer grids (9 centres), and by under 1% when relaxed further (10). In the first two of those tests, weaker couplings changed by up to 11% and 6%. All of those were at the Γ point. For five more centres in smaller cells of InGaZnO₄, In₂O₃ and ZnO, three of them at a mean-value point, the higher cutoff and finer grids changed none by over 4%. In narrower gaps the spin reaches further, and the errors are larger: for Se⁺ in Si, in PBEsol, 512 sites on a mesh changed the nearest Si's coupling by about 20%, and a weaker one by over a factor of two. Each PAW file was tested on a few small radicals or free ions, against all-electron X2C in PySCF in the same functional, with the coupling's operator by our own code. Each isotope below has VASP's error in a for the worst test with s-like spin, and for the worst with pure p or d spin, whose a comes from polarisation alone, where there was such a test. Those errors are percentages of the all-electron HSE06 value, and a positive one lies on the side away from zero. With p or d spin, much of r²SCAN's and PBEsol's difference from HSE06 in a is this error in the core's treatment, so b and the atoms' spins compare the functionals more fairly. The field gradients weren't tested in that way. Quadrupole couplings of B, Zn, Ga, Ge and In may be somewhat off. Searching 47 defects again, with three times the random moves, found a state that was over 0.1 eV lower at 5 of their 154 stable charges (3%), all in oxides.", "definitions": "Couplings are for H = S·A·I, with the state's whole spin S, and include the sign of the isotope's magnetic moment. The isotropic part a is the contact term. The axial part b is half of the dipolar principal value of largest size, so an axial tensor has a + 2b along its axis and a − b across it. At g = 2, 28.0 MHz splits a line by 1 mT. Vzz is the electric field gradient's principal value of largest size, and η is |Vxx − Vyy|/|Vzz|. In the methods other than HSE06, b and Vzz are from the principal values whose axes lie nearest to HSE06's. An atom's spin is the net spin, in electrons, of all the space that is nearer to it than to any other atom, so a vacancy's is shared among its neighbours. The parts by angular momentum are those within its PAW sphere, which misses much of a diffuse orbital and can take in some of a neighbour's. Places are in Å from the defect's middle. They and the axes are in the Cartesian frame of the primitive cell below. A small v is a vacancy.", "notes": ["Another state, with S = 1/2, was relaxed too, and in HSE06 lies 0.14 eV above this one.", "Spin lies in the d shell of Co. Except in high-spin d⁵ and octahedral d³, the missing orbital term can change its couplings by up to a factor of three, or even their sign.", "The quadrupole coupling of Al may be somewhat too small, through its PAW file."], "structure_in_HSE06": {"in_words": "One Co lies between the sites, with 6 O at 1.98 to 1.99 Å and 2 Al at 2.25 Å.", "atoms_as_element_x_y_z_spin": ["Co 0.00 0.00 0.00 2.61", "O 1.63 0.06 1.12 0.07", "O -1.63 -0.06 -1.12 0.07", "O 0.87 -1.39 -1.12 0.07", "O -0.87 1.39 1.12 0.07", "O -0.77 -1.46 1.13 0.06", "O 0.77 1.46 -1.13 0.06", "Al 0.00 0.00 -2.25 -0.01", "Al 0.00 0.00 2.25 -0.01"]}, "spin_on_all_atoms_by_element": {"HSE06": {"Al": -0.01, "Co": 2.61, "O": 0.4}, "DD-PBE0": {"Al": -0.01, "Co": 2.64, "O": 0.37}, "r²SCAN": {"Al": -0.01, "Co": 2.54, "O": 0.47}, "PBEsol": {"Al": 0.01, "Co": 2.42, "O": 0.57}}, "isotopes": {"⁵⁹Co": {"I": "7/2", "γ/2π_MHz/T": 10.077, "Q_barn": 0.42, "natural_abundance_percent": 100.0, "tests_on_radicals": {"with pure d spin": {"all_electron_a_in_HSE06_MHz": -307, "VASP's_error_percent": {"HSE06": 6, "r²SCAN": 34, "PBEsol": 7}}}}, "¹⁷O": {"I": "5/2", "γ/2π_MHz/T": -5.774, "Q_barn": -0.0256, "natural_abundance_percent": 0.038, "tests_on_radicals": {"with s-like spin": {"all_electron_a_in_HSE06_MHz": -275, "VASP's_error_percent": {"HSE06": 3, "r²SCAN": 15, "PBEsol": 6}}, "with pure p spin": {"all_electron_a_in_HSE06_MHz": -58.8, "VASP's_error_percent": {"HSE06": 5, "r²SCAN": 69, "PBEsol": 19}}, "VASP's_error_in_b_in_HSE06_percent": 2}}, "²⁷Al": {"I": "5/2", "γ/2π_MHz/T": 11.103, "Q_barn": 0.1466, "natural_abundance_percent": 100.0, "tests_on_radicals": {"with s-like spin": {"all_electron_a_in_HSE06_MHz": 640, "VASP's_error_percent": {"HSE06": -1, "r²SCAN": -5, "PBEsol": 0}}, "with pure p spin": {"all_electron_a_in_HSE06_MHz": -118, "VASP's_error_percent": {"HSE06": 4, "r²SCAN": 11, "PBEsol": -4}}, "VASP's_error_in_b_in_HSE06_percent": 0}}}, "about_the_shells": "No symmetry was imposed on the runs. The approximate point group has those of the crystal's operations that keep the nearby atoms within 0.07 Å (0.2 Å in a flexible network, if its bonds match), and the main spins and their couplings within 15%, in HSE06 or on a mesh if one was run. Spins and tensors are averaged over it, since the supercell and its k-point often have less symmetry than the defect. Where they split like nuclei by more than that, the group found is too low. A shell is the nuclei of one element that lie about as far from the defect's middle and whose principal values match within about 5% of the largest, by symmetry or by chance. Its values are their mean, and its place, neighbours and axis are those of one of them. Only the defect's own atoms, those with the most spin and the most strongly coupled are given, and none that lies nearly as close to the defect's image in the next cell. The values are for one frozen structure, whose spin can be gathered on fewer atoms than ESR finds. A real centre that hops or tunnels between like distortions shows their average, and one on another of the host's sites may differ.", "approximate_point_group": "Ci", "shells": [{"nucleus": "⁵⁹Co", "count": 1, "role": "the defect's own and the one with the most spin in HSE06", "place_Å": "0.00 0.00 0.00", "neighbours": "6 O at 1.98 to 1.99 Å and 2 Al at 2.25 Å", "spin_on_each_atom": {"HSE06": 2.607, "DD-PBE0": 2.641, "r²SCAN": 2.535, "PBEsol": 2.422}, "spin_in_its_sphere_in_HSE06": {"s": 0.001, "p": 0.007, "d": 2.584}, "isotropic_a_MHz": {"HSE06": -166, "DD-PBE0": -175, "r²SCAN": -144, "PBEsol": -135}, "core's_part_of_a_in_HSE06_MHz": -218, "axial_b_MHz": {"HSE06": -44.0, "DD-PBE0": -43.5, "r²SCAN": -40.9, "PBEsol": -45.1}, "principal_values_in_HSE06_MHz": [-254, -160, -84.6], "quadrupole_coupling_eQVzz/h_MHz": {"HSE06": 142, "DD-PBE0": 142, "r²SCAN": 135, "PBEsol": 149}, "η_in_HSE06": 0.94}, {"nucleus": "¹⁷O", "count": 4, "place_Å": "-0.77 -1.46 1.13", "from_the_nearest_atom_with_the_most_spin_Å": 1.99, "neighbours": "4 Al at 1.90 to 2.08 Å and 1 Co at 1.99 Å", "spin_on_each_atom": {"HSE06": 0.063, "DD-PBE0": 0.058, "r²SCAN": 0.073, "PBEsol": 0.086}, "spin_in_its_sphere_in_HSE06": {"s": 0.005, "p": 0.051}, "isotropic_a_MHz": {"HSE06": -14.6, "DD-PBE0": -14.6, "r²SCAN": -16.1, "PBEsol": -14.7}, "core's_part_of_a_in_HSE06_MHz": 2.9, "axial_b_MHz": {"HSE06": -3.96, "DD-PBE0": -3.81, "r²SCAN": -4.25, "PBEsol": -4.44}, "principal_values_in_HSE06_MHz": [-22.5, -11.6, -9.69], "axis_of_b_in_HSE06": "0.42 0.75 -0.51", "quadrupole_coupling_eQVzz/h_MHz": {"HSE06": 1.93, "DD-PBE0": 1.94, "r²SCAN": 1.82, "PBEsol": 1.78}, "η_in_HSE06": 0.38}, {"nucleus": "¹⁷O", "count": 2, "place_Å": "1.63 0.06 1.12", "from_the_nearest_atom_with_the_most_spin_Å": 1.98, "neighbours": "4 Al at 1.90 to 2.09 Å and 1 Co at 1.98 Å", "spin_on_each_atom": {"HSE06": 0.065, "DD-PBE0": 0.06, "r²SCAN": 0.075, "PBEsol": 0.089}, "spin_in_its_sphere_in_HSE06": {"s": 0.005, "p": 0.052}, "isotropic_a_MHz": {"HSE06": -13.9, "DD-PBE0": -13.9, "r²SCAN": -15.6, "PBEsol": -14.1}, "core's_part_of_a_in_HSE06_MHz": 2.94, "axial_b_MHz": {"HSE06": -3.76, "DD-PBE0": -3.61, "r²SCAN": -4.19, "PBEsol": -4.35}, "principal_values_in_HSE06_MHz": [-21.4, -11.5, -8.79], "axis_of_b_in_HSE06": "0.83 0.01 0.56", "quadrupole_coupling_eQVzz/h_MHz": {"HSE06": 1.9, "DD-PBE0": 1.9, "r²SCAN": 1.9, "PBEsol": 1.85}, "η_in_HSE06": 0.19}, {"nucleus": "²⁷Al", "count": 2, "place_Å": "0.00 0.00 -2.25", "from_the_nearest_atom_with_the_most_spin_Å": 2.25, "neighbours": "6 O at 1.82 to 1.99 Å and 1 Co at 2.25 Å", "spin_on_each_atom": {"HSE06": -0.009, "DD-PBE0": -0.009, "r²SCAN": -0.009, "PBEsol": -0.008}, "spin_in_its_sphere_in_HSE06": {"s": -0.002, "p": -0.003, "d": -0.002}, "isotropic_a_MHz": {"HSE06": -5.72, "DD-PBE0": -5.55, "r²SCAN": -6.45, "PBEsol": -6.78}, "axial_b_MHz": {"HSE06": 1.19, "DD-PBE0": 1.22, "r²SCAN": 1.1, "PBEsol": 1.06}, "principal_values_in_HSE06_MHz": [-6.93, -6.9, -3.35], "axis_of_b_in_HSE06": "-0.03 -0.03 1.00", "quadrupole_coupling_eQVzz/h_MHz": {"HSE06": -2.22, "DD-PBE0": -2.09, "r²SCAN": -2.54, "PBEsol": -2.92}, "η_in_HSE06": 0.02}, {"nucleus": "²⁷Al", "count": 2, "place_Å": "2.40 1.40 2.43", "from_the_nearest_atom_with_the_most_spin_Å": 3.69, "neighbours": "6 O at 1.83 to 2.03 Å", "spin_on_each_atom": {"HSE06": 0.003, "DD-PBE0": 0.003, "r²SCAN": 0.003, "PBEsol": 0.004}, "spin_in_its_sphere_in_HSE06": {"s": 0.001, "p": 0.001, "d": 0.001}, "isotropic_a_MHz": {"HSE06": 1.62, "DD-PBE0": 1.48, "r²SCAN": 1.9, "PBEsol": 2.49}, "axial_b_MHz": {"HSE06": 0.53, "DD-PBE0": 0.52, "r²SCAN": 0.54, "PBEsol": 0.57}, "principal_values_in_HSE06_MHz": [2.68, 1.15, 1.04], "axis_of_b_in_HSE06": "0.55 0.50 0.67", "quadrupole_coupling_eQVzz/h_MHz": {"HSE06": 2.69, "DD-PBE0": 2.72, "r²SCAN": 2.56, "PBEsol": 2.56}, "η_in_HSE06": 0.83}, {"nucleus": "²⁷Al", "count": 2, "place_Å": "-2.44 1.42 -0.25", "from_the_nearest_atom_with_the_most_spin_Å": 2.84, "neighbours": "6 O at 1.81 to 2.08 Å", "spin_on_each_atom": {"HSE06": -0.001, "DD-PBE0": -0.001, "r²SCAN": 0.0, "PBEsol": 0.001}, "isotropic_a_MHz": {"HSE06": 0.74, "DD-PBE0": 0.61, "r²SCAN": 0.88, "PBEsol": 1.45}, "axial_b_MHz": {"HSE06": 0.83, "DD-PBE0": 0.83, "r²SCAN": 0.83, "PBEsol": 0.85}, "principal_values_in_HSE06_MHz": [2.41, -0.15, -0.03], "axis_of_b_in_HSE06": "0.85 -0.52 0.06", "quadrupole_coupling_eQVzz/h_MHz": {"HSE06": -2.66, "DD-PBE0": -2.68, "r²SCAN": -2.56, "PBEsol": -2.6}, "η_in_HSE06": 0.68}, {"nucleus": "²⁷Al", "count": 2, "place_Å": "0.00 -2.78 2.43", "from_the_nearest_atom_with_the_most_spin_Å": 3.69, "neighbours": "6 O at 1.83 to 2.01 Å", "spin_on_each_atom": {"HSE06": 0.002, "DD-PBE0": 0.002, "r²SCAN": 0.002, "PBEsol": 0.003}, "spin_in_its_sphere_in_HSE06": {"p": 0.001}, "isotropic_a_MHz": {"HSE06": 1.2, "DD-PBE0": 1.07, "r²SCAN": 1.3, "PBEsol": 1.83}, "axial_b_MHz": {"HSE06": 0.47, "DD-PBE0": 0.47, "r²SCAN": 0.47, "PBEsol": 0.5}, "principal_values_in_HSE06_MHz": [2.15, 0.78, 0.67], "axis_of_b_in_HSE06": "-0.14 0.73 -0.67", "quadrupole_coupling_eQVzz/h_MHz": {"HSE06": 2.55, "DD-PBE0": 2.58, "r²SCAN": 2.41, "PBEsol": 2.41}, "η_in_HSE06": 0.9}, {"nucleus": "²⁷Al", "count": 2, "place_Å": "-2.41 1.39 2.43", "from_the_nearest_atom_with_the_most_spin_Å": 3.7, "neighbours": "6 O at 1.83 to 2.03 Å", "spin_on_each_atom": {"HSE06": 0.002, "DD-PBE0": 0.002, "r²SCAN": 0.002, "PBEsol": 0.003}, "spin_in_its_sphere_in_HSE06": {"p": 0.001}, "isotropic_a_MHz": {"HSE06": 1.07, "DD-PBE0": 0.94, "r²SCAN": 1.28, "PBEsol": 1.84}, "axial_b_MHz": {"HSE06": 0.48, "DD-PBE0": 0.47, "r²SCAN": 0.49, "PBEsol": 0.52}, "principal_values_in_HSE06_MHz": [2.02, 0.64, 0.54], "axis_of_b_in_HSE06": "0.70 -0.24 -0.67", "quadrupole_coupling_eQVzz/h_MHz": {"HSE06": 2.68, "DD-PBE0": 2.71, "r²SCAN": 2.56, "PBEsol": 2.57}, "η_in_HSE06": 0.85}], "agreement_between_methods": {"about": "Each is against HSE06. The overlap is 1 − Σ|s − s′|/Σ(|s| + |s′|) over all atoms, and is 1 where their spins are the same. The counts and the mean are over the shells above that have a principal value of 5 MHz or more in HSE06, and the mean is of the changes' sizes, in the principal value whose axis lies nearest to that of HSE06's largest.", "DD-PBE0": {"overlap_of_the_atoms'_spins": 0.99, "shells_with_the_same_sign_of_a": "4 of 4", "same_strongest_shell": true, "mean_change_in_the_largest_principal_value_percent": 2}, "r²SCAN": {"overlap_of_the_atoms'_spins": 0.98, "shells_with_the_same_sign_of_a": "4 of 4", "same_strongest_shell": true, "mean_change_in_the_largest_principal_value_percent": 10}, "PBEsol": {"overlap_of_the_atoms'_spins": 0.94, "shells_with_the_same_sign_of_a": "4 of 4", "same_strongest_shell": true, "mean_change_in_the_largest_principal_value_percent": 9}}, "host_crystal": {"space_group": "R-3c", "primitive_cell_Å": ["-4.7596 0.0000 0.0000", "2.3798 -4.1219 0.0000", "-2.3798 1.3740 4.3321"], "supercell_matrix": [[-2, -3, -1], [0, 2, -1], [3, 0, -1]], "nearest_image_Å": 12.7}, "run_times": ["a rough start in PBEsol or PBEsol+U, an HSE06 relaxation, and the couplings in HSE06 and then in the three other methods, in VASP (191 atoms): 5,319 s on 16 vCPUs (Intel Xeon).", "a rough start in PBEsol or PBEsol+U and an HSE06 relaxation of the other state, in VASP (191 atoms): 1,948 s on 16 vCPUs (Intel Xeon)."]}